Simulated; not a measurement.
{"formula": "MnIr3", "space_group": "C2/m", "property": "orbital make-up of the electronic states", "method": {"name": "r²SCAN, with Löwdin's projections of the states", "program": "our DFT code", "known_error": "In our tests on 61 crystals, our DFT code and VASP agreed within 0.05 eV on a centre and 1 point on a share nine times in ten, but another choice of orbitals often changes a share by 10 to 60% of itself, and typically moves a centre by 0.1 eV, or by 0.3 for an early metal's d and 0.7 for a metal's p."}, "notes": ["Our DFT code projects the states on free atoms' orbitals, made orthogonal by Löwdin's method, and our own script averages over energy, so counts and shares are approximate.", "A shell's centre is the mean energy of the middle 80% of its filled states, over all its element's atoms, and its marks are the means around their 10% and 90% points. Its count includes its share of the bonds, so a formally empty shell has one too.", "Energies are from the Fermi level, and states are counted down to −12 eV. A shell may have gaps between its marks, so its centre is a mean and needn't be a level. Weight in a distant band can pull a mark far out, and the centre too.", "Densities of states are of both spins, and are converged to about 5%, except beside narrow peaks and in dips. Those at the Fermi level are averaged over about 0.1 eV, so beside a steep edge they take in its tail.", "The rest of the states lies in shells that aren't named, such as most elements' outer s, or in no orbital, as between the atoms. Most metals' empty p shells aren't projected on, so their neighbours' counts and shares take in part of that weight.", "These states are calculated without spin–orbit coupling, which would split Ir 5d.", "The remaining notes are on the crystal's structure and ground state.", "A non-collinear magnetic order, of which none was calculated, may be lower.", "r²SCAN can give a metal moments that are too large, or that the real one lacks, and can choose the wrong order."], "caution": "The crystal's structure or ground state is in some doubt; see the notes after the results.", "values": {"filled_shells": {"Mn 3d": {"electrons_per_atom": 5.6, "centre_eV": -3.01, "lower_mark_eV": -5.4, "upper_mark_eV": -1.0}, "Ir 5d": {"electrons_per_atom": 7.9, "centre_eV": -3.7, "lower_mark_eV": -6.5, "upper_mark_eV": -0.9}}, "states_at_the_fermi_level_per_eV_per_atom": 0.68, "mean_states_per_eV_per_atom_in_ranges_from_the_fermi_level": {"−1.5 to 0 eV": 0.93, "−0.3 to 0 eV": 0.72, "0 to 0.3 eV": 0.72, "0 to 1.5 eV": 0.8}, "shares_at_the_fermi_level_percent": {"Ir 5d": 75, "Mn 3d": 17, "the rest": 8}, "states_at_the_fermi_level_per_eV_per_atom_of_its_element": {"Mn 3d": 0.46, "Ir 5d": 0.69}}, "structure": {"cell": {"a": 8.96, "b": 2.727, "c": 4.669, "beta": 100.55}, "sites": [["Mn", "2a", 0, 0, 0], ["Ir", "2d", 0, 0.5, 0.5], ["Ir", "4i", 0.2504, 0, 0.7487]], "relaxed_in": "r²SCAN", "starting_structure": "a calculated one from the Alexandria database"}, "ground_state": {"method": "r²SCAN", "program": "our DFT code", "energy_above_hull_meV_per_atom": 28, "magnetic_order": "antiferromagnetic"}, "notes_on_the_results": {"notes": ["Within 1.5 eV of the Fermi level the density of states, per eV and atom and averaged over about 0.1 eV, is highest (1.13) at the lower end of that range. Within 1.5 eV of the Fermi level it is lowest (0.68) at the Fermi level.", "The remaining notes are on the crystal's structure and ground state.", "Another structure of this formula, one built by analogy with a form of FeIr₃, in space group I4/mmm, lies 12 meV per atom below the crystal.", "In its magnetic order, a distortion shifts atoms by up to 0.02 Å, which is averaged out in the structure that is given."]}, "run_times": {"this_property": ["Our DFT code, r²SCAN single point with density of states (16 atoms, 240 k-points, 1,500-point k-mesh for the density of states, spin-polarised): 4.5 min on 16 vCPUs (Intel Xeon)."]}}